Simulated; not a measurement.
{"material": "amorphous Hf₇₇Si₂₃ oxide", "family": "amorphous high-κ oxides", "design": {"base": "Hf", "second": "Si", "second_percent": 23, "third": null, "third_percent": 0, "fourth": null, "fourth_percent": 0, "nitrogen": 0}, "nominal_atomic_percent": {"Hf": 25.67, "O": 66.67, "Si": 7.67}, "method": "One cell of this glass, which learned potentials quenched from the melt and DFT then relaxed. One cell's values scatter about the glass's. Springs kept the hot anions from pairing. So fast a quench leaves more disorder than a real glass has, and the composition may really crystallise or unmix. VASP then calculated the cells in r²SCAN+rVV10 at one k-point, without spin. A cell counts as relaxed if no force is over 0.15 eV/Å. A learned potential proposes how the ions follow a strain or a field, and directions in which it slides are pinned. That can leave one cell's modulus a fifth too high. The moduli are Voigt's averages, an upper bound. Neighbours are counted within 1.32 times the cation's usual distance to its three nearest anions, and their means are over the cations. The mean bond length averages each kind of bond's median. The formation energy is from the elements' crystals and molecules, whose runs had their own cutoff and k-meshes, with no correction. The electrons' responses are plain r²SCAN's. The spectrum is of independent electrons on a finer mesh, with the empty bands raised by HSE06's shift. Tauc's line is fitted where α is 30,000 to 200,000 per cm, and no gap is given where it ends well below the cells' lowest transitions. The index is at 633 nm, from ε∞ in a finite field, with that spectrum's dispersion.", "check_against_measurements": {"summary": "Against measurements on dense films and bulk glasses of oxides and oxynitrides, this method's mean error, and its root-mean-square error in a change, were: density 1% low and 5% (45 cases); Young's modulus 18% low and 21% (29 cases); index 1% high and 3% (34 cases); dielectric constant κ 3% low and 37% (76 cases); Tauc gap 13% low and 23% (31 cases, and 1 with no value). Over amorphous materials of all sorts, they were 1% high and 2% for 50 bond lengths, and 1% high and 13% for 53 coordination numbers. No formation energy or thermal conductivity was compared.", "properties": {"density": {"bar": "met", "least_change_taken_as_resolved": "12%"}, "Young's modulus": {"bar": "missed, with an error in a change of 21% (23% among films), against a bar of 11% and 64% for predicting no change", "least_change_taken_as_resolved": "26%"}, "refractive index": {"bar": "missed, with an error in a change of 4.1% among films, against a bar of 3.5% and 19% for predicting no change", "least_change_taken_as_resolved": "7%"}, "dielectric constant κ": {"bar": "missed, with an error in a change of 37% (45% among films), against a bar of 15% and 90% for predicting no change", "least_change_taken_as_resolved": "57%"}, "Tauc gap": {"bar": "missed, with an error in a change of 23%, against a bar of 9% and 39% for predicting no change", "least_change_taken_as_resolved": "26%"}, "mean bond length": {"bar": "missed, with an error in a change of 2.7% among films, against a bar of 2% and 22% for predicting no change", "least_change_taken_as_resolved": "4%"}, "mean coordination number": {"bar": "missed, with an error in a change of 13% (15% among films), against a bar of 10% and 69% for predicting no change", "least_change_taken_as_resolved": "17%"}}}, "atoms_in_the_cell": {"Hf": 26, "O": 68, "Si": 8}, "density_g_per_cm3": 7.733, "youngs_modulus_gpa": 125.245, "mean_coordination": 5.853, "mean_bond_length_angstrom": 2.037, "formation_energy_ev_per_atom": -3.531, "static_dielectric_constant": 14.41, "refractive_index": 1.953, "tauc_gap_ev": 5.692, "bulk_modulus_gpa": 117.525, "shear_modulus_gpa": 47.356, "electronic_dielectric_constant": 3.718, "hse06_gap_between_levels_at_gamma_ev": 5.454, "failures": [], "structure_from_the_learned_potential": {"cubic_cell_side_angstrom": 10.873, "positions_angstrom": {"Hf": [[8.61, 0.118, 6.976], [3.749, 9.016, 10.265], [1.048, 9.583, 7.667], [10.461, 2.618, 8.186], [5.349, 5.826, 8.754], [3.446, 1.48, 1.406], [8.494, 5.437, 6.246], [4.578, 8.507, 6.697], [5.884, 10.249, 1.535], [10.694, 7.495, 4.461], [8.93, 9.593, 2.066], [2.847, 10.426, 4.122], [10.554, 5.958, 9.366], [2.237, 6.393, 7.621], [7.115, 2.9, 7.782], [1.17, 10.456, 0.385], [6.098, 0.377, 4.813], [4.192, 7.298, 2.833], [8.292, 8.046, 7.994], [5.349, 5.513, 5.26], [8.23, 1.994, 2.157], [0.808, 4.551, 5.449], [7.308, 8.094, 4.717], [1.994, 1.595, 6.455], [2.48, 4.502, 2.47], [5.946, 2.851, 10.563]], "O": [[3.643, 2.889, 3.025], [5.263, 7.531, 4.606], [6.838, 1.289, 6.505], [7.831, 0.306, 1.219], [7.413, 9.925, 8.447], [1.223, 1.042, 4.449], [3.812, 2.863, 10.588], [9.74, 0.433, 3.003], [9.891, 2.903, 1.508], [4.255, 6.216, 6.834], [4.624, 9.871, 5.294], [6.78, 9.66, 3.282], [9.717, 0.736, 5.522], [2.875, 8.559, 3.627], [2.616, 8.298, 7.044], [10.737, 3.762, 9.959], [7.24, 5.947, 4.742], [7.435, 9.889, 5.663], [0.576, 7.272, 2.675], [7.961, 5.983, 0.712], [1.696, 3.117, 1.132], [7.529, 8.596, 0.915], [2.709, 3.513, 5.513], [2.65, 2.454, 8.179], [6.097, 1.303, 9.113], [7.145, 1.648, 3.711], [4.075, 7.398, 9.083], [8.943, 8.088, 3.457], [8.811, 1.543, 8.351], [1.346, 6.506, 5.693], [0.206, 9.514, 4.551], [0.527, 6.211, 0.274], [4.734, 9.934, 8.158], [6.798, 7.182, 9.509], [0.656, 4.969, 7.75], [5.501, 1.394, 1.041], [2.753, 6.301, 1.592], [5.119, 3.584, 8.581], [0.555, 0.816, 7.801], [5.809, 6.045, 2.277], [8.905, 3.613, 7.013], [9.214, 7.654, 9.933], [10.437, 9.457, 0.912], [4.626, 8.581, 1.283], [3.947, 1.364, 5.19], [6.567, 4.916, 7.103], [7.562, 3.445, 9.61], [3.733, 5.484, 3.868], [0.367, 1.34, 10.643], [1.893, 9.789, 9.385], [0.951, 4.37, 3.504], [2.212, 10.503, 6.237], [1.958, 0.235, 2.164], [5.616, 5.012, 10.727], [8.946, 6.088, 8.09], [5.365, 3.541, 4.988], [0.37, 2.815, 6.331], [3.183, 5.013, 8.986], [9.832, 9.421, 7.612], [9.976, 5.465, 4.895], [0.789, 7.429, 8.572], [2.039, 8.48, 0.609], [6.514, 7.718, 6.92], [3.323, 0.046, 0.072], [4.459, 0.17, 2.899], [8.957, 7.57, 5.989], [6.982, 3.618, 1.48], [5.68, 9.895, 10.386]], "Si": [[6.604, 5.214, 1.187], [6.014, 10.572, 8.958], [3.531, 3.422, 9.064], [7.846, 7.385, 10.771], [1.351, 7.162, 1.259], [3.955, 2.896, 4.652], [10.676, 0.241, 4.347], [0.214, 2.82, 0.438]]}}, "structure_relaxed_by_dft": {"cubic_cell_side_angstrom": 10.853, "positions_angstrom": {"Hf": [[8.598, 0.123, 6.962], [3.736, 9.003, 10.242], [1.047, 9.565, 7.643], [10.46, 2.614, 8.169], [5.347, 5.816, 8.739], [3.44, 1.476, 1.41], [8.476, 5.421, 6.233], [4.568, 8.475, 6.68], [5.871, 10.23, 1.532], [10.668, 7.472, 4.46], [8.909, 9.574, 2.074], [2.832, 10.395, 4.114], [10.523, 5.946, 9.35], [2.233, 6.386, 7.619], [7.102, 2.891, 7.767], [1.158, 10.429, 0.384], [6.079, 0.358, 4.818], [4.183, 7.282, 2.823], [8.28, 8.037, 7.969], [5.34, 5.5, 5.252], [8.216, 1.98, 2.168], [0.817, 4.548, 5.44], [7.292, 8.073, 4.697], [1.998, 1.593, 6.438], [2.487, 4.484, 2.451], [5.937, 2.845, 10.548]], "O": [[3.644, 2.873, 3.025], [5.245, 7.517, 4.602], [6.818, 1.274, 6.502], [7.814, 0.302, 1.221], [7.411, 9.908, 8.435], [1.226, 1.061, 4.436], [3.811, 2.865, 10.588], [9.713, 0.443, 2.99], [9.866, 2.908, 1.507], [4.237, 6.197, 6.821], [4.604, 9.846, 5.276], [6.768, 9.633, 3.282], [9.698, 0.759, 5.505], [2.857, 8.528, 3.617], [2.611, 8.287, 7.037], [10.717, 3.762, 9.942], [7.226, 5.934, 4.725], [7.429, 9.854, 5.663], [0.577, 7.259, 2.677], [7.962, 5.971, 0.707], [1.692, 3.102, 1.12], [7.513, 8.585, 0.918], [2.712, 3.509, 5.507], [2.613, 2.468, 8.184], [6.098, 1.307, 9.1], [7.125, 1.631, 3.715], [4.078, 7.398, 9.042], [8.926, 8.061, 3.451], [8.796, 1.553, 8.332], [1.341, 6.506, 5.684], [0.203, 9.508, 4.52], [0.514, 6.201, 0.276], [4.741, 9.929, 8.118], [6.786, 7.17, 9.493], [0.669, 4.949, 7.736], [5.495, 1.387, 1.043], [2.751, 6.293, 1.581], [5.101, 3.577, 8.565], [0.556, 0.806, 7.774], [5.818, 6.055, 2.281], [8.897, 3.606, 6.996], [9.201, 7.655, 9.906], [10.415, 9.413, 0.92], [4.612, 8.564, 1.28], [3.943, 1.358, 5.195], [6.556, 4.91, 7.089], [7.547, 3.462, 9.59], [3.739, 5.455, 3.851], [0.347, 1.333, 10.611], [1.888, 9.779, 9.366], [0.963, 4.36, 3.491], [2.199, 10.477, 6.204], [1.934, 0.236, 2.154], [5.603, 5.011, 10.713], [8.926, 6.074, 8.078], [5.374, 3.525, 4.996], [0.377, 2.815, 6.315], [3.178, 5.022, 8.996], [9.817, 9.401, 7.571], [9.962, 5.448, 4.881], [0.778, 7.42, 8.558], [2.032, 8.466, 0.606], [6.5, 7.687, 6.907], [3.311, 0.04, 0.08], [4.444, 0.164, 2.896], [8.942, 7.54, 5.978], [6.96, 3.611, 1.481], [5.663, 9.879, 10.367]], "Si": [[6.601, 5.207, 1.188], [6.008, 10.555, 8.94], [3.514, 3.428, 9.066], [7.836, 7.377, 10.752], [1.343, 7.151, 1.259], [3.961, 2.888, 4.646], [10.659, 0.259, 4.333], [0.206, 2.814, 0.437]]}}, "run_times": ["melt and quench on the learned potential PET-MAD-S 1.6 (with VASP's single points, to correct its pressure), 6 runs (99 to 102 atoms): 5,504 to 9,120 s each on 4 vCPUs (AMD EPYC, Intel Xeon).", "r²SCAN+rVV10 relaxation in VASP, 6 runs (99 to 102 atoms): 372 to 850 s each on 16 vCPUs (AMD EPYC).", "r²SCAN response to a field in VASP, 4 runs (99 to 102 atoms): 1,213 to 2,368 s each on 16 vCPUs (AMD EPYC, Intel Xeon).", "r²SCAN+rVV10 force constants in VASP, 4 runs (99 to 102 atoms): 587 to 703 s each on 16 vCPUs (AMD EPYC, Intel Xeon).", "r²SCAN+rVV10 elastic constants in VASP, 6 runs (99 to 102 atoms): 792 to 1,336 s each on 16 vCPUs (AMD EPYC, Intel Xeon).", "HSE06 levels in VASP, 4 runs (99 to 102 atoms): 244 to 331 s each on 16 vCPUs (AMD EPYC, Intel Xeon).", "r²SCAN optical spectrum in VASP, 4 runs (99 to 102 atoms): 431 to 1,361 s each on 16 vCPUs (AMD EPYC, Intel Xeon)."]}